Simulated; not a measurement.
{"formula": "Ba2Pt3AuBi4", "space_group": "P-4m2", "property": "relaxed structure and formation energy", "method": {"name": "r²SCAN+rVV10", "program": "dft"}, "notes": ["A learned potential took the relaxation's first steps, and DFT finished it. No distortion of lower symmetry was looked for, except any that an order of spins or orbitals brings, so the crystal may be unstable against one.", "The hull is built from a list of measured and predicted phases of these elements, in the same method. Most of those were relaxed by a learned potential and then loosely by DFT, which in a few left the potential's cell as it was.", "In our tests the cohesive energies of 22 transition metals missed by 0.4 eV per atom on average, and a compound carries its elements' errors in proportion.", "Without spin–orbit coupling, which lowers free atoms of Tl, Pb, Bi and Po, the cohesive energy is too high.", "The states at the Fermi level are averaged over about 0.1 eV.", "A label such as Pt1 counts that element's sites, in the structure's order.", "The formation energy is relative to bcc Ba, fcc Pt, fcc Au and rhombohedral Bi.", "Our list of phases has no other structure of this formula, so none was compared."], "structure": {"cell": {"a": 4.944, "c": 10.852}, "sites": [["Ba", "2g", 0, 0.5, 0.2399], ["Pt", "1a", 0, 0, 0], ["Pt", "2g", 0, 0.5, 0.6196], ["Au", "1b", 0.5, 0.5, 0], ["Bi", "1c", 0.5, 0.5, 0.5], ["Bi", "1d", 0, 0, 0.5], ["Bi", "2g", 0, 0.5, 0.871]], "relaxed_in": "r²SCAN+rVV10", "before_relaxation": {"source": "a calculated one from the Alexandria database", "space_group": "P-4m2", "cell": {"a": 5.037, "c": 10.979}, "sites": [["Ba", "2g", 0, 0.5, 0.2385], ["Pt", "1a", 0, 0, 0], ["Pt", "2g", 0, 0.5, 0.6195], ["Au", "1b", 0.5, 0.5, 0], ["Bi", "1c", 0.5, 0.5, 0.5], ["Bi", "1d", 0, 0, 0.5], ["Bi", "2g", 0, 0.5, 0.8715]]}}, "values": {"formation_energy_eV_per_atom": -0.657, "energy_above_hull_meV_per_atom": 18, "cohesive_energy_eV_per_atom": 4.34, "band_gap_eV": 0.0, "states_at_fermi_level_per_eV_per_atom": 0.47, "unenhanced_sommerfeld_coefficient_mJ_per_K2_per_mol_of_atoms": 1.1, "density_g_per_cm3": 11.85, "volume_Å3_per_atom": 26.53, "magnetic_order": "none", "formation_energy_with_spin_orbit_eV_per_atom": -0.582, "band_gap_with_spin_orbit_eV": 0.0, "states_at_fermi_level_with_spin_orbit_per_eV_per_atom": 0.48, "dimensions_of_bonding": 3, "is_polar": false, "nearest_neighbours_Å": {"Pt–Bi": 2.73, "Au–Bi": 2.84, "Ba–Pt": 3.59}, "neighbours": {"Ba": "6 Pt (2 at 3.59 and 4 at 3.81 Å), 2 Au at 3.59 Å and 8 Bi (4 at 3.70 and 4 at 3.75 Å) [1 more Bi at 4.00 Å]", "Pt1": "4 Bi at 2.84 Å, 4 Au at 3.50 Å and 4 Ba at 3.59 Å", "Pt2": "5 Bi (1 at 2.73 and 4 at 2.79 Å) and 4 Ba at 3.81 Å", "Au": "4 Bi at 2.84 Å, 4 Pt at 3.50 Å and 4 Ba at 3.59 Å", "Bi1 and Bi2": "4 Pt at 2.79 Å, 4 Bi at 3.50 Å and 4 Ba at 3.75 Å", "Bi3": "3 Pt (1 at 2.73 and 2 at 2.84 Å), 2 Au at 2.84 Å and 4 Ba at 3.70 Å [1 more Ba at 4.00 Å]"}, "lowest_mixture_of_other_formulas": [{"formula": "BaPt2Bi2", "space_group": "P2_1/m", "share_of_atoms": 0.5, "formation_energy_eV_per_atom": -0.691, "structure_is_by_analogy": true}, {"formula": "BaAuBi", "space_group": "P6_3/mmc", "share_of_atoms": 0.3, "formation_energy_eV_per_atom": -0.918}, {"formula": "PtBi", "space_group": "P6_3/mmc", "share_of_atoms": 0.2, "formation_energy_eV_per_atom": -0.27, "structure_is_from": "the Materials Project"}], "energy_above_that_mixture_meV_per_atom": 18}, "notes_on_the_results": {"notes": ["The values with spin–orbit coupling rest on a further run, with no atom moved. All the others leave it out. In our tests on four compounds of Pb, formation energies lay 0.12 eV per atom below measured enthalpies on average without the coupling, and 0.03 below with it. The coupling's change in the states at the Fermi level is only rough, above all near a band's edge, since its tetrahedra aren't corrected for the bands' curvature.", "No lower state came from starting with parallel or opposed spins."], "on_the_method": {"known_error": "On compounds with a large volume per atom in our tests, it missed measured formation enthalpies by 0.06 eV per atom and volumes by 1.7% on average. Its competing phases and elements may have used any of our builds. Put on one zero, their energies agreed within 0.13 meV per atom in nine of ten, but about one magnetic run in fifty ended in another state."}}, "run_times": {"relaxation_and_ground_state": ["The learned potential PET-MAD, first guess at the structure, which DFT may not use (10 atoms): 14 s on 4 vCPUs (AMD EPYC).", "r²SCAN+rVV10 single point, 7 runs (10 atoms): from 17 s (128 k-points, light settings) to 25 s (384 k-points) on 4 vCPUs (AMD EPYC), summing to 2.5 min.", "r²SCAN+rVV10 single point, 4 runs (spin-polarised, light settings): from 12 s (10 atoms, 128 k-points) to 35 s (20 atoms, 64 k-points) on 16 vCPUs (AMD EPYC), summing to 85 s.", "r²SCAN+rVV10 relaxation (10 atoms, 144 k-points, 5 steps): 13 s on 16 vCPUs (AMD EPYC).", "r²SCAN+rVV10 single point with band energies (10 atoms, 192 k-points, bands at 104 k-points): 18 s on 16 vCPUs (AMD EPYC).", "r²SCAN+rVV10 single point with density of states (10 atoms, 72 k-points, 576-point k-mesh for the density of states): 15 s on 16 vCPUs (AMD EPYC).", "r²SCAN+rVV10+SOC single point with density of states (10 atoms, 72 k-points, 576-point k-mesh for the density of states): 37 s on 16 vCPUs (AMD EPYC).", "Together these used 56 vCPU-minutes."]}}